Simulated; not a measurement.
{"formula": "FeCu3Al6", "space_group": "P3m1", "property": "Bader charges", "method": {"name": "r²SCAN, with Bader's analysis of the density", "program": "our DFT code", "known_error": "In our tests on over 100 crystals, our DFT code's and VASP's mean charges of an element differed by 0.01 e in the median, and by about 0.3 e at most, in perchlorates, where our DFT code's match a calculation with all the electrons."}, "notes": ["Sites are numbered by element in the order of the structure's list, and are given only where an element's atoms differ by 0.05 e or more.", "A Bader charge is not an oxidation state: in a salt it's usually smaller, and in an alloy it also counts how the atoms share the space.", "Our own script averages the atoms' charges, and gives any maximum of the density on a bond between two like atoms of a non-metal or metalloid to those atoms.", "Electrons between the atoms, as in an electride, count as an atom's unless the density has a maximum there.", "The remaining notes are on the crystal's structure and ground state.", "r²SCAN puts the magnetic metals Cr, Fe and Co too low in energy beside many of their compounds, so one that has been made can seem unstable, most of all where that element is among its competing phases.", "r²SCAN can give a metal moments that are too large, or that the real one lacks, and can choose the wrong order."], "values": {"mean_charges_e": {"Fe": -3.16, "Cu": -1.98, "Al": 1.52}, "charges_of_unlike_sites_e": {"Cu1": -2.04, "Cu2": -1.76, "Cu3": -2.15, "Al1": 1.5, "Al2": 1.45, "Al3": 1.39, "Al4": 1.64, "Al5": 1.6, "Al6": 1.53}, "mean_basin_volumes_Å3": {"Fe": 25.4, "Cu": 21.5, "Al": 8.9}}, "structure": {"cell": {"a": 4.082, "c": 9.948}, "sites": [["Fe", "1a", 0, 0, 0], ["Cu", "1a", 0, 0, 0.4963], ["Cu", "1b", "1/3", "2/3", 0.1493], ["Cu", "1b", "1/3", "2/3", 0.6449], ["Al", "1a", 0, 0, 0.2431], ["Al", "1a", 0, 0, 0.7578], ["Al", "1b", "1/3", "2/3", 0.3942], ["Al", "1b", "1/3", "2/3", 0.9002], ["Al", "1c", "2/3", "1/3", 0.0474], ["Al", "1c", "2/3", "1/3", 0.5745]], "relaxed_in": "r²SCAN", "starting_structure": "a calculated one, made by putting other elements into a structure from the Materials Project or the Crystallography Open Database and relaxing it with the learned potential PET-OMat"}, "ground_state": {"method": "r²SCAN", "program": "our DFT code", "energy_above_hull_meV_per_atom": 19, "magnetic_order": "antiferromagnetic"}, "run_times": {"this_property": ["Our DFT code, r²SCAN single point with Bader charges (20 atoms, 288 k-points, spin-polarised): 3.4 min on 16 vCPUs (AMD EPYC)."]}}